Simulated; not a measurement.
{"formula": "In2S3", "space_group": "R-3", "property": "lattice thermal conductivity", "of": {"temperature_K": 300}, "method": {"name": "the phonons' Boltzmann equation with three-phonon, four-phonon and isotope scattering, and wave-like tunnelling between branches, on forces from r²SCAN", "program": "The DFT code, phono3py 4.13 and FourPhonon 1.3, with our own scripts for the force constants", "known_error": "In our test of r²SCAN near 300 K on 7 crystals with such strongly damped phonons, it was typically a factor of 1.4 from the measured value, and mostly too low."}, "notes": ["The conductivity is a mean over directions, for the perfect lattice as it is at 0 K, whether or not that survives to this temperature.", "The force constants were fitted to the forces in 142 randomly displaced supercells, with Born charges found by perturbation theory with r²SCAN.", "The strongest bonds set the cubic forces' share, which says little of a loosely held atom.", "The carriers' medians are weighted by the heat that each mode carries, and that of the free path needn't be the product of the other two. These medians follow whichever modes still carry the heat, so more scattering can raise them.", "Branches are counted from the lowest at each wavevector.", "The phonons' mesh has 1,089 wavevectors, and a listed mode's share of the heat is that of all its equivalent wavevectors together. The modes nearest Γ also stand for the longer waves that the mesh misses, so their shares, and those of the lowest frequencies, depend on the mesh.", "Tunnelling between branches is in the conductivity, and is left out of the shares of the heat and of the medians.", "An element's sites are numbered in the order in which the structure lists them.", "Wavevectors q are in the reciprocal axes of the conventional cell."], "caution": "Some of these results are doubtful; see the notes after them.", "structure": {"cell": {"a": 6.56, "c": 18.599}, "sites": [["In", "3a", 0, 0, 0], ["In", "3b", 0, 0, 0.5], ["In", "6c", 0, 0, 0.1847], ["S", "18f", 0.0136, 0.3612, 0.7557]], "relaxed_in": "r²SCAN", "starting_structure": "a calculated one from the Open Quantum Materials Database"}, "values": {"conductivity_W_per_m_K": 2.1, "conductivity_by_axis_W_per_m_K": {"a": 2.3, "b": 2.3, "c": 1.8}, "isotopically_pure_conductivity_W_per_m_K": 2.1, "conductivity_in_100_nm_grains_W_per_m_K": 1.4, "conductivity_by_axis_within_one_100_nm_grain_W_per_m_K": {"a": 1.5, "b": 1.5, "c": 1.2}, "frequency_below_which_heat_is_carried_in_100_nm_grains_cm-1": {"50%": 46, "90%": 126}, "percent_of_heat_by_the_lowest_three_branches_in_100_nm_grains": 74, "lattice_thermal_diffusivity_mm2_per_s": 1.3, "isochoric_heat_capacity_MJ_per_m3_K": 1.66, "heat_carriers": {"median_free_path_nm": 49, "median_speed_km_per_s": 2.5, "median_lifetime_ps": 16, "percent_of_heat_capacity_that_carries_half_the_heat": 0.36}, "frequency_below_which_heat_is_carried_cm-1": {"50%": 34, "90%": 96}, "percent_of_heat_by_frequency_cm-1": {"0 to 20": 11, "20 to 40": 48, "40 to 60": 23, "60 to 80": 5, "80 to 100": 3, "100 to 120": 2, "120 to 140": 2, "140 to 160": 1, "over 160": 5}, "percent_of_heat_by_branch": {"1": 17, "2": 35, "3": 33, "4": 2, "5": 1, "6": 1, "7 to 30": 12}, "modes_that_carry_the_most_heat": [{"branch": 3, "at": "q = (1/11, 0, 0)", "equivalent_wavevectors": 6, "frequency_cm-1": 26, "speed_km_per_s": 4.8, "lifetime_ps": 62, "percent_of_heat": 12.2}, {"branch": 2, "at": "q = (1/11, 0, 0)", "equivalent_wavevectors": 6, "frequency_cm-1": 14, "speed_km_per_s": 2.7, "lifetime_ps": 92, "percent_of_heat": 5.7}, {"branch": 2, "at": "q = (1/11, 0, 1/3)", "equivalent_wavevectors": 6, "frequency_cm-1": 21, "speed_km_per_s": 2.6, "lifetime_ps": 77, "percent_of_heat": 4.2}, {"branch": 2, "at": "q = (0, 1/11, 1/3)", "equivalent_wavevectors": 6, "frequency_cm-1": 21, "speed_km_per_s": 2.6, "lifetime_ps": 76, "percent_of_heat": 4.2}, {"branch": 3, "at": "q = (0, 0, 1/3)", "equivalent_wavevectors": 2, "frequency_cm-1": 26, "speed_km_per_s": 4.3, "lifetime_ps": 54, "percent_of_heat": 3.7}, {"branch": 3, "at": "q = (1/11, 1/11, 0)", "equivalent_wavevectors": 6, "frequency_cm-1": 45, "speed_km_per_s": 4.6, "lifetime_ps": 18, "percent_of_heat": 2.6}, {"branch": 3, "at": "q = (0, 1/11, 1/3)", "equivalent_wavevectors": 6, "frequency_cm-1": 34, "speed_km_per_s": 4.1, "lifetime_ps": 18, "percent_of_heat": 2.4}, {"branch": 3, "at": "q = (1/11, 0, 1/3)", "equivalent_wavevectors": 6, "frequency_cm-1": 34, "speed_km_per_s": 4.1, "lifetime_ps": 16, "percent_of_heat": 2.3}], "heat_capacity_weighted_anharmonic_linewidth_percent_of_frequency": 4.5, "cubic_forces_at_classical_thermal_displacements_percent_of_harmonic": 19, "four_phonon_percent_of_heat_carrying_phonons_scattering": 7, "tunnelling_percent_of_conductivity": 11}, "ground_state": {"method": "r²SCAN", "program": "dft", "energy_above_hull_meV_per_atom": 43, "magnetic_order": "none"}, "notes_on_the_results": {"notes": ["The conductivity would be 6% higher without four-phonon scattering, and 1% higher in the relaxation-time approximation.", "Our own correction for the longest sound waves, which phono3py's mesh samples poorly, gives 15% of the conductivity.", "The grains' walls are taken to scatter every phonon. The conductivity in grains includes 0.24 W/(m K) of tunnelling, which was calculated again with the walls' scattering added to the modes' widths. The values by axis within one grain include tunnelling.", "Tunnelling isn't calculated again for the mean values without four-phonon scattering and with one isotope of each element, but is held at 0.24 W/(m K).", "By the fitted force constants, the lowest optical mode at Γ is 65 cm⁻¹, moving the atoms mostly along c, with 93% of its kinetic energy on In (63% on In2 and 29% on In3); and the lowest mode of the waves that double the cell, at q = (0, 0, 3/2), is 41 cm⁻¹, moving the atoms mostly perpendicular to c, with 73% of its kinetic energy on In (53% on In3 and 20% on In2) and 27% on S. A mode can be low because its atoms are heavy, so these shares needn't show which atom is held most loosely.", "At 300 K its phonons are strongly damped. Heat then also shifts their frequencies, which is left out, and can change the value by a third or more.", "A separate calculation of its harmonic spectrum, by frozen waves, found no imaginary mode at its own wavevectors.", "The remaining notes are on the crystal's structure and ground state.", "The crystal lies 43 meV per atom above another structure of this formula, a measured one (COD 4000813) in space group I4_1/amd.", "At its size, the gap in r²SCAN is typically 20 to 40% too narrow, by our tests, and can be under half the real one."]}, "run_times": {"this_property": ["Drawing of randomly displaced supercells: 2 s on 4 vCPUs (AMD EPYC).", "r²SCAN single point, 114 runs: from 4 s (40 atoms, 9 k-points) to 29 s (50 atoms, 12 k-points) on 16 vCPUs, summing to 24 min.", "r²SCAN single point, 32 runs (30 atoms): from 22 s (9 k-points) to 33 s (12 k-points) on 4 vCPUs (Intel Xeon), summing to 15 min.", "r²SCAN DFPT permittivity and Born charges with their ground state (10 atoms, 100 k-points, 6×6×6 k-mesh for the density and further k-points of its own for the field's response): 20 s on 16 vCPUs (AMD EPYC).", "phono3py and FourPhonon, phonon Boltzmann transport with three-phonon scattering and randomly sampled four-phonon processes, after a fit of force constants to given forces (10 atoms, 1,089 three-phonon q-points): 4.1 min on 16 vCPUs (AMD EPYC).", "Together these used 8.7 vCPU-hours."]}}